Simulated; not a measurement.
{"property": "core-level binding energies and their shifts (XPS)", "surface": "amorphous Si₃N₄ with 4.3 NH₂ and 4.3 NH per nm²", "species": "BuNH2 (butylamine), adsorbed whole. Its N is bonded to 1 Si of the surface. It donates 1 hydrogen bond. Within the slab 2 Si–N bonds opened and 1 Si–N bond formed.", "structure_from": "r²SCAN+rVV10 in our DFT code relaxed it, after a search with a learned potential. It's the lowest structure found in which the adsorbate stays whole, and its reactions, which may lead lower, weren't searched for. In that functional it lies at -1.02 eV from the clean slab and the free adsorbate.", "series": ["Core levels after adsorption of ammonia and the primary amines, RNH2, on amorphous Si₃N₄ with 4.3 NH₂ and 4.3 NH per nm², changing the group R", "Core levels after adsorption of butyl compounds, BuX, on amorphous Si₃N₄ with 4.3 NH₂ and 4.3 NH per nm², changing the head group X"], "slab": "The slab was cut from a glass that learned NEP potentials quenched from the melt, and that r²SCAN+rVV10 relaxed to zero stress. Its lower part is held, and the cut bonds there are capped with H. The learned PET-MAD-S 1.6 annealed both the glass and the slab's top, and r²SCAN+rVV10 then chose among several forms. Here its cell has 31 Si, 47 N, 39 H and 4 C in all, on 1.16 nm², which makes 0.86 of the added species per nm². This is one patch of 1.2 nm² of one glass, whose sites differ from each other and from other patches'. Its top has tetrahedra that share an edge, which may be unusually reactive. The clean face is metastable, as a rearranged form of a slab of 105 atoms lies about 2.9 eV lower in r²SCAN+rVV10.", "definition": "A binding energy is the energy that takes one electron out of that atom's core shell, with the other electrons relaxed and the nuclei held, as in the main line of an X-ray photoelectron spectrum (XPS). It counts from the clean face's vacuum level, with the substrate's own lines held where they are on the clean face, as spectra are aligned in practice. A measured spectrum counts from the sample's Fermi level, and so lies several eV lower, so it's the distances between the lines here, the substrate's included, that compare with one. A shift is this line less the other, so that a positive one is a higher binding energy. Its initial-state part is the change in the depth of the shell's Kohn–Sham level without a hole, and its final-state part is the rest, which is negative where the hole is better screened. Satellites, multiplets and vibrations are left out.", "method": "Plane-wave PAW DFT in VASP 6.6.1, in r²SCAN, HSE06 and PBEsol, all on that one structure, with a cutoff of 450 eV, real-space projectors, Gaussian smearing of 0.05 eV, the Γ point, and the Coulomb kernel cut off across the vacuum. The PAW files are Si_GW, N_GW, H and C. Each energy is the difference of two self-consistent total energies, with and without the hole (ΔSCF). The hole is spherical and has no spin, and the rest of the core is frozen. The runs have no spin. The electron leaves the slab. Our own classical correction turns the thin slab, with a hole in every cell, into a thick solid with one hole. It treats the hole as a charge in a layered dielectric (after Komsa and Pasquarello, Phys. Rev. Lett. 110, 095505, 2013), whose permittivity is the slab's own answer to a field in r²SCAN. With a hole the bands' fillings are held, with few or no empty bands, so VASP's warnings of too few bands and of their order are expected. The energy is minimised until a step gains under 3 meV, or for at most 16 steps (twice, if those still gain over 30), in PBEsol from the ground state's orbitals, and then in each other functional from the last one's. That aims at the state which grows out of the ground state, though where the hole pulls an empty level down, electrons can drift into it. Charges are Bader's, from critic2, and count the hole's own. They're only a rough guide to a shift, since a hole makes its atom's basin swell, and the border between two atoms of one element moves easily. So a species' gain of Bader electrons overstates what the hole draws from the slab, most of all where its atom is bonded to the surface. A bond here is a distance within about 0.4 Å of the sum of two covalent radii.", "scale": "The calculation gives only differences, so each functional is made to match one measured line of each element, which no shift depends on: N 1s at 405.52 eV in NH3 gas (as given by Jana and Herbert, 2023); C 1s at 290.84 eV in CH4 gas (as given by Wang and Chong, 2025); Si 2p3/2 at 107.1 eV in SiH4 gas (our estimate from the 107.3 eV that Ozaki et al., 2016 give for Si 2p, which we take for the doublet's centre).", "known_errors": "Our lab check was on OH, water and small molecules on oxides, half of them on TiO₂. r²SCAN missed 14 measured shifts between two lines of one element in one sample by 0.30 eV on average, or 11% of their mean size (HSE06 by 0.31 eV and PBEsol by 0.29 eV), and by 1.1 at most, and had the right sign in 14 of the 14 of 0.2 eV or more. It missed 4 distances between lines of unlike elements by 0.34 eV on average, or 0.16% (HSE06 by 0.26 eV and PBEsol by 0.53 eV), and by 0.5 at most. That met our own marks. It had no case like this one, with such a species on this sort of substrate, so these values' errors may be larger. On the molecules by which we chose the PAW files, r²SCAN's shifts differed on average from those of all-electron PySCF, whose whole core relaxes, by 0.04 eV for N (1%; 8 molecules; 0.02 eV in the final-state part alone), 0.05 eV for C (1%; 10 molecules; 0.03 eV in the final-state part alone) and 0.18 eV for Si (7%; 6 molecules; 0.11 eV in the final-state part alone). In tests on a few insulators and semiconductors, a line moved by 0.03 eV on average and 0.16 at most with the holes twice as far apart, at the same coverage (21 holes, in PBEsol); by 0.03 eV on average and 0.10 at most with a thicker slab (9 holes, in PBEsol); by 0.01 eV on average and 0.08 at most with a finer k-mesh (15 holes, in PBEsol); by 0.03 eV on average and 0.13 at most with a cutoff of 600 eV and exact projectors (9 holes, in r²SCAN). Between our thin slabs of one compound, the distance of the substrate's own lines from each other varies by up to about 0.4 eV (0.7 in SrTiO₃). No shift of a surface species from a free molecule was checked against measurements, and such a one also has the error of the face's vacuum level. The lines are for this coverage, and include the field of the species in the other cells. In three PBEsol tests outside metals, a quarter of the coverage moved a line by 0.14 to 0.37 eV, or 14 to 27% of the species' change to the vacuum level. A line also depends on its structure: bonds 0.02 Å shorter moved one molecule's Hf 4f by 0.22 eV.", "substrate": {"about": "Its own lines are of a hole on one atom near the clean slab's middle, which is only 5 Å under its outermost atoms, moved by their initial-state shifts to the mean of that element's atoms there.", "binding_energy_eV": {"Si 2p3/2": {"r²SCAN": 105.23, "HSE06": 105.27, "PBEsol": 105.11}, "N 1s": {"r²SCAN": 401.02, "HSE06": 401.07, "PBEsol": 401.17}}, "standard_deviation_of_those_atoms'_levels_in_r²SCAN_eV": {"Si": 0.29, "N": 0.36}, "electronic_permittivity_in_the_slab's_middle_in_r²SCAN": 4.1, "change_of_the_vacuum_level_from_the_clean_face's_in_r²SCAN_eV": -0.39}, "lines": [{"line": "N 1s", "atom": "N1", "which_is": "N in BuNH2, bonded to 2 H and C, and to Si of the surface", "atoms_like_it_with_itself": 1, "bond_lengths_ang": {"H": [1.02, 1.04], "C": [1.49], "surface Si": [1.89]}, "hydrogen_bonds": ["donated to N, 1.89 Å from the H"], "height_over_the_clean_face's_outermost_heavy_atom_ang": 0.0, "binding_energy_eV": {"r²SCAN": 405.44, "HSE06": 405.53, "PBEsol": 405.37}, "shifts": [{"from": "the substrate's own line", "eV": {"r²SCAN": 4.42, "HSE06": 4.46, "PBEsol": 4.2}, "initial-state_part_in_r²SCAN_eV": 3.65, "final-state_part_in_r²SCAN_eV": 0.77}, {"from": "free BuNH2's N bonded to 2 H and C", "eV": {"r²SCAN": 0.69, "HSE06": 0.74, "PBEsol": 0.57}, "initial-state_part_in_r²SCAN_eV": 2.48, "final-state_part_in_r²SCAN_eV": -1.79}], "in_r²SCAN": {"bader_charge_without_and_with_the_hole_e": [-1.44, -1.35], "species'_gain_of_bader_electrons_with_the_hole": 0.21, "correction_for_the_hole's_images_already_included_eV": 2.59}}, {"line": "C 1s", "atom": "C2", "which_is": "C in BuNH2, bonded to 2 H, N and C", "atoms_like_it_with_itself": 1, "bond_lengths_ang": {"H": [1.09, 1.09], "N": [1.49], "C": [1.52]}, "height_over_the_clean_face's_outermost_heavy_atom_ang": 1.0, "binding_energy_eV": {"r²SCAN": 291.03, "HSE06": 291.1, "PBEsol": 290.95}, "shifts": [{"from": "free BuNH2's C bonded to 2 H, N and C", "eV": {"r²SCAN": -0.24, "HSE06": -0.19, "PBEsol": -0.35}, "initial-state_part_in_r²SCAN_eV": 1.03, "final-state_part_in_r²SCAN_eV": -1.27}], "in_r²SCAN": {"bader_charge_without_and_with_the_hole_e": [0.29, -0.76], "species'_gain_of_bader_electrons_with_the_hole": 0.14, "correction_for_the_hole's_images_already_included_eV": 2.76}}, {"line": "C 1s", "atom": "C3", "which_is": "C in BuNH2, bonded to 2 H and 2 C", "atoms_like_it_with_itself": 2, "bond_lengths_ang": {"H": [1.09, 1.1], "C": [1.52, 1.52]}, "height_over_the_clean_face's_outermost_heavy_atom_ang": 2.6, "binding_energy_eV": {"r²SCAN": 290.07, "HSE06": 290.11, "PBEsol": 290.05}, "shifts": [{"from": "free BuNH2's C bonded to 2 H and 2 C (the one at 290.58 eV in r²SCAN, 1.52 and 1.52 Å from its heavy neighbours)", "eV": {"HSE06": -0.5, "PBEsol": -0.59}, "initial-state_part_in_r²SCAN_eV": 0.39, "final-state_part_in_r²SCAN_eV": -0.9}], "in_r²SCAN": {"bader_charge_without_and_with_the_hole_e": [0.03, -1.07], "species'_gain_of_bader_electrons_with_the_hole": 0.09, "range_of_the_like_atoms'_initial-state_shifts_from_this_one_eV": [0.0, 0.11], "correction_for_the_hole's_images_already_included_eV": 3.03}}, {"line": "C 1s", "atom": "C4", "which_is": "C in BuNH2, bonded to 3 H and C", "atoms_like_it_with_itself": 1, "bond_lengths_ang": {"H": [1.09, 1.09, 1.09], "C": [1.52]}, "height_over_the_clean_face's_outermost_heavy_atom_ang": 3.3, "binding_energy_eV": {"r²SCAN": 290.09, "HSE06": 290.11, "PBEsol": 290.05}, "shifts": [{"from": "free BuNH2's C bonded to 3 H and C", "eV": {"r²SCAN": -0.46, "HSE06": -0.45, "PBEsol": -0.53}, "initial-state_part_in_r²SCAN_eV": 0.3, "final-state_part_in_r²SCAN_eV": -0.76}], "in_r²SCAN": {"bader_charge_without_and_with_the_hole_e": [0.12, -1.09], "species'_gain_of_bader_electrons_with_the_hole": 0.07, "correction_for_the_hole's_images_already_included_eV": 3.15}}, {"line": "Si 2p3/2", "atom": "Si5", "which_is": "surface Si bonded to 3 N, and to N of the species", "atoms_like_it_with_itself": 1, "bond_lengths_ang": {"N": [1.69, 1.7, 1.71], "species N": [1.89]}, "height_over_the_clean_face's_outermost_heavy_atom_ang": -1.4, "binding_energy_eV": {"r²SCAN": 106.35, "HSE06": 106.43, "PBEsol": 106.17}, "shifts": [{"from": "the substrate's own line", "eV": {"r²SCAN": 1.11, "HSE06": 1.16, "PBEsol": 1.06}, "initial-state_part_in_r²SCAN_eV": 0.85, "final-state_part_in_r²SCAN_eV": 0.26}], "in_r²SCAN": {"bader_charge_without_and_with_the_hole_e": [3.07, 3.01], "correction_for_the_hole's_images_already_included_eV": 2.41}}, {"line": "N 1s", "atom": "N6", "which_is": "surface N bonded to 3 Si", "atoms_like_it_with_itself": 1, "bond_lengths_ang": {"Si": [1.74, 1.77, 1.81]}, "height_over_the_clean_face's_outermost_heavy_atom_ang": -3.6, "binding_energy_eV": {"r²SCAN": 401.23, "HSE06": 401.29, "PBEsol": 401.35}, "shifts": [{"from": "the substrate's own line", "eV": {"r²SCAN": 0.21, "HSE06": 0.22, "PBEsol": 0.18}, "initial-state_part_in_r²SCAN_eV": 0.41, "final-state_part_in_r²SCAN_eV": -0.2}], "in_r²SCAN": {"bader_charge_without_and_with_the_hole_e": [-2.28, -1.71], "correction_for_the_hole's_images_already_included_eV": 2.23}}, {"line": "Si 2p3/2", "atom": "Si7", "which_is": "surface Si bonded to 4 N", "atoms_like_it_with_itself": 1, "bond_lengths_ang": {"N": [1.73, 1.73, 1.73, 1.77]}, "height_over_the_clean_face's_outermost_heavy_atom_ang": -3.6, "binding_energy_eV": {"r²SCAN": 105.39, "HSE06": 105.44, "PBEsol": 105.26}, "shifts": [{"from": "the substrate's own line", "eV": {"r²SCAN": 0.16, "HSE06": 0.17, "PBEsol": 0.15}, "initial-state_part_in_r²SCAN_eV": 0.19, "final-state_part_in_r²SCAN_eV": -0.03}], "in_r²SCAN": {"bader_charge_without_and_with_the_hole_e": [3.06, 2.98], "correction_for_the_hole's_images_already_included_eV": 2.23}}, {"line": "N 1s", "atom": "N8", "which_is": "surface N bonded to 2 Si", "atoms_like_it_with_itself": 1, "bond_lengths_ang": {"Si": [1.64, 1.66]}, "hydrogen_bonds": ["accepted from N, 1.75 Å from the H"], "height_over_the_clean_face's_outermost_heavy_atom_ang": -1.8, "binding_energy_eV": {"r²SCAN": 399.43, "HSE06": 399.46, "PBEsol": 399.65}, "shifts": [{"from": "the substrate's own line", "eV": {"r²SCAN": -1.59, "HSE06": -1.62, "PBEsol": -1.51}, "initial-state_part_in_r²SCAN_eV": -1.48, "final-state_part_in_r²SCAN_eV": -0.11}], "in_r²SCAN": {"bader_charge_without_and_with_the_hole_e": [-2.21, -1.64], "correction_for_the_hole's_images_already_included_eV": 2.33}}], "agreement_of_the_functionals": {"shifts_whose_sign_they_agree_on": 9, "shifts_whose_sign_they_disagree_on": 0, "their_mean_span": "0.11 eV, or 11% of the shifts' mean size"}, "clean_face's_top_atoms'_binding_energies_in_r²SCAN_eV": ["N bonded to 2 H and Si, 1.0 Å deep: 402.50", "Si bonded to 4 N, 2.6 Å deep: 105.38", "N bonded to H and 2 Si, 2.2 Å deep: 401.38", "N bonded to 3 Si, 3.2 Å deep: 400.43", "N bonded to 3 Si, 3.0 Å deep: 401.13"], "structure": {"about": "In Å, with z along the outward normal. The atoms with lines are numbered, and the rest of the species and the slab's nearest atoms follow.", "cell_ang": [[10.728, 0.0, 0.0], [0.593, 10.854, 0.0], [0.0, 0.0, 23.0]], "atoms": ["N1 0.00 0.00 0.00", "C2 -1.04 0.45 0.97", "C3 -2.83 -0.34 2.56", "C4 -3.42 -1.52 3.31", "Si5 0.47 1.19 -1.40", "N6 2.65 2.26 -3.67", "Si7 2.30 0.53 -3.60", "N8 2.93 -2.16 -1.79", "C -1.63 -0.74 1.71", "H -3.75 -2.30 2.61", "H -2.69 -1.97 3.99", "H -4.29 -1.23 3.90", "H -3.59 0.09 1.90", "H -2.54 0.44 3.27", "H -1.95 -1.48 0.98", "H -0.86 -1.21 2.34", "H -1.82 0.93 0.39", "H -0.59 1.18 1.64", "H 0.86 -0.26 0.49", "H -0.34 -0.87 -0.46", "Si 4.52 -2.33 -2.17", "Si 1.88 -3.39 -2.16", "N 0.67 2.67 -0.60", "N 1.85 0.35 -1.93", "N -0.90 1.22 -2.42", "N 3.56 -0.30 -4.46", "N 0.99 -0.07 -4.56", "Si 2.10 3.12 -5.07", "H 2.19 -0.59 -1.59", "Si 4.09 2.79 -2.70", "N -0.86 -1.51 -2.16", "H 0.12 -1.26 -2.25", "H -0.14 3.25 -0.44", "H 1.53 3.20 -0.72", "H -3.91 2.13 0.64", "N -3.20 -0.03 -1.46", "H -5.34 1.34 0.44", "N 3.66 3.39 -5.87", "Si -1.87 -0.16 -2.57", "Si 1.26 0.57 -6.15", "N 0.74 -3.57 -0.85", "Si 5.09 0.22 -3.90", "N 1.04 -3.10 -3.67", "N 5.09 1.36 -2.56"]}, "run_times": ["the ground state of a slab in VASP, in PBEsol and then r²SCAN and then HSE06, with its answer to a field (121 atoms): 704 s on 16 vCPUs (AMD EPYC).", "a core hole of a slab in VASP, in PBEsol and then r²SCAN and then HSE06, 8 runs (121 atoms): 367 to 582 s each on 16 vCPUs (AMD EPYC, Intel Xeon)."]}